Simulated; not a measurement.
{"formula": "ZrCr2", "space_group": "I4_1/amd", "property": "the elastic constants, and the bulk, shear and Young's moduli", "method": {"name": "small strains, starting from the crystal as relaxed in r²SCAN", "program": "our DFT code", "run_in": "r²SCAN", "as_run": ["Our DFT code strained the relaxed crystal, in r²SCAN."], "by_quantity": ["elastic constant C₁₁, elastic constant C₁₂, elastic constant C₁₃, elastic constant C₃₃, elastic constant C₄₄, elastic constant C₆₆: r²SCAN; in the listed cell's axes, as a mean over any domains of the calculated I4_1/amd structure"], "in_general": "The cell is strained slightly along each independent direction, its atoms are relaxed, and the elastic constants are read from the stresses, in the ground state's own method and magnetic order. The moduli are Hill's means for a dense polycrystal at 0 K. They say how a perfect crystal gives at first, and nothing of when it yields or breaks. Our DFT code, VASP or ABINIT gives the forces and stresses, and our own scripts fit the constants to them. Outside our DFT code they also relax the atoms, and they correct VASP's stress for its cutoff."}, "notes": ["Our DFT code strained the relaxed crystal, in r²SCAN."], "values": {"bulk_modulus_in_GPa": 82, "shear_modulus_in_GPa": 49, "Young's_modulus_in_GPa": 123}, "structure": {"origin_choice": 2, "cell": {"a": 5.372, "c": 6.942}, "sites": [["Zr", "4a", 0, 0.75, 0.125], ["Cr", "8d", 0, 0, 0.5]], "relaxed_in": "r²SCAN", "starting_structure": "a measured one from the Crystallography Open Database"}, "notes_on_the_results": {"notes": ["Elastic constants in GPa (atoms relaxed under strains of about 2%, x along a and y in the plane of a and b): C₁₁ = 172, C₁₂ = 29.8, C₁₃ = 44.7, C₃₃ = 159, C₄₄ = 38.3, C₆₆ = 49.6.", "A polycrystal, by Hill's mean: bulk modulus 82.3 GPa, shear modulus 49.4 GPa, Young's modulus 123 GPa, Poisson's ratio 0.25."]}, "run_times": {"this_calculation": ["Our DFT code, r²SCAN relaxation in a fixed cell for the elastic constants, 5 runs (6 atoms, 13×13×13 k-mesh, spin-polarised): from 64 s to 5.7 min (both of those: 3 steps) on 16 vCPUs, summing to 15 min."]}}